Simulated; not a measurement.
{"formula": "Ba2Pd7Al12", "space_group": "P-6", "property": "optical response and colour of a metal", "method": {"name": "r²SCAN", "program": "dft", "known_error": "In our tests on 21 metals, its reflectance near 633 nm missed the measured one by 4 percentage points in the median, but by 19 to 28 in copper, TiN and AuAl₂, and in an earlier test by 38 in VN."}, "notes": ["The spectrum is that of independent particles, without local fields or spin–orbit coupling. The free electrons' damping isn't calculated, but taken as 0.1 eV. The transitions between bands are smeared by 0.1 eV, and their lifetimes, which would smooth peaks and dips, are left out.", "A reflectance is a flat surface's at normal incidence, and the colour is that of its mirror reflection in daylight. They and ε are means over polarisations. The film is free-standing and has that mean ε, and the sunlight is AM1.5G. The sphere is far smaller than the wavelength, and a value for a range is a mean over photon energy. The dip is the lowest clear local minimum from 390 to 750 nm, and its place is only rough.", "The lowest plasmon is taken as the first energy at which ε₁ rises through zero with an ε₂ under 2, or under 5 if that zero is sharp. The strongest peak of energy loss can lie far higher. Over 8 eV ε₁ often grazes zero, so the plasmon can be many eV wide, and another zero could have counted. Its energy hasn't been tested against measurement."], "structure": {"cell": {"a": 10.098, "c": 4.253}, "sites": [["Ba", "1a", 0, 0, 0], ["Ba", "1d", "1/3", "2/3", 0.5], ["Pd", "1e", "2/3", "1/3", 0], ["Pd", "3j", 0.0097, 0.4497, 0], ["Pd", "3k", 0.2578, 0.2522, 0.5], ["Al", "3j", 0.1488, 0.7658, 0], ["Al", "3j", 0.3824, 0.2134, 0], ["Al", "3k", 0.0118, 0.2823, 0.5], ["Al", "3k", 0.5513, 0.4152, 0.5]], "relaxed_in": "r²SCAN", "starting_structure": "a calculated one from the Alexandria database"}, "values": {"unscreened_plasma_energy_of_free_electrons_eV": 3.21, "least_unscreened_plasma_energy_over_polarisations_eV": 2.05, "polarisation_of_plasmon_and_onset": "along c", "lowest_plasmon_eV": 12.97, "interband_onset_eV": null, "reflectance_percent": {"450 nm": 47, "550 nm": 51, "633 nm": 58, "650 nm": 60}, "permittivity_at_633_nm": {"ε1": -4.2, "ε2": 18}, "dip_in_reflectance": {"wavelength_nm": 450, "reflectance_percent": 47}, "interband_ε2": {"0.5 eV": 72, "0.75 eV": 43, "1 eV": 36, "1.25 eV": 27, "1.5 eV": 22, "2 eV": 17, "3 eV": 15, "5 eV": 5.9}, "plasmonic_quality_−ε1/ε2_at_633_nm": 0.23, "colour_CIELAB": {"L*": 77, "a*": 4, "b*": 4, "C*": 6}, "sunlight_absorbed_by_an_opaque_piece_percent": 40, "daylight_through_a_10_nm_film_percent": 29, "width_of_hyperbolic_range_eV": 0.0, "absorption_of_a_small_sphere_in_water_um2_per_um3": {"400 to 700 nm": 17, "700 to 1350 nm": 4.8}, "mean_interband_ε2_from_800_to_2500_nm": 36}, "ground_state": {"method": "r²SCAN", "program": "dft", "energy_above_hull_meV_per_atom": 48, "magnetic_order": "none"}, "notes_on_the_results": {"notes": ["The free electrons' plasma energy is 3.21 eV (2.0 across c and 4.7 along c). The plasmon is given for light polarised along c, where the crystal conducts best. That polarisation's ε₁ first rises through zero at 2.35 eV, but with an ε₂ of 9.4 that is too damped to count as a plasmon. The lowest zero that is sharp, or has little loss, is the plasmon at 12.97 eV.", "For light polarised along c, the ε₂ of the transitions between bands is already over 1 at 0.3 eV, the lowest energy that is looked at, so no onset is given. A clear window, in which it stays under 1 just above the plasmon, is looked for only where the plasmon lies under 5 eV.", "The absorption of a small sphere of it in water has no strong, clear peak between 0.5 and 5 eV, but rises to 85 μm² per μm³ by 5 eV. The sphere's plasmon needs ε₁ near −3.5 and a small ε₂.", "From 0.63 eV to 1.78 eV, ε₁ is negative for one polarisation and positive for another, and that is the widest of several such stretches. But to count as hyperbolic it has to be larger in size than ε₂ in both, and no such range is 0.05 eV wide. Within that stretch it comes nearest at 0.76 eV, where ε is 10 + 42i across c and −58 + 52i along c."]}, "run_times": {"this_property": ["r²SCAN single point with independent-particle optics (21 atoms, 250 k-points, 249 bands, k·p interpolation between the k-points): 2.9 min on 16 vCPUs (Intel Xeon)."]}}